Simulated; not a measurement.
{"series": "Exchange of hydroxide, oxide or water for HF, to give Sn(IV) with 2 × fluoride, at a net charge of q", "what_changes": "the net charge q, by protons", "about": "These values are gathered from the members' own records, and the series may have further members that aren't given here. A pair of members is compared in the methods that have both. The methods disagree on it if two put it in opposite orders, each by more than any stated margin, and it's otherwise too close to tell if one is within that margin. Signs are counted likewise. A percentage is null where the mean size is within the margin. Agreement between methods doesn't show that they're right.", "quantities": [{"quantity": "log₁₀ K of exchange, with 12 outer waters", "methods_and_checks": ["Single points in def2-TZVPD and SMD water, with any CCSD(T) in a local approximation (DLPNO) and near its basis limit, on B3LYP-D4's structures and vibrations of the lowest forms that a learned potential proposed, at 25 °C. Any CCSD(T) has ωB97M-V's outer waters. All methods share their arrangements, which scatter by about 6 kJ/mol a solute, so small differences between members may be chance. We found too few measured constants of this sort to check it. As a rough guide, this is the check of our binding constants. Against 553 binding constants that were measured, or follow from measured constants, ωB97M-V's values with 12 outer waters were 2.5 powers of ten off on average (50% of their mean size), with a mean error of +1.8."], "members": [{"member": "q = 0", "note": "[SnF(OH)₃(H₂O)₂] + HF ⇌ [SnF₂(OH)₂(H₂O)₂] + H₂O.", "ωB97M-V": 6.8, "PBE0-D3(BJ)": 5.3, "r²SCAN-D4": 4.9, "CCSD(T)": 6.5}, {"member": "q = −2", "note": "[SnF(OH)₅]²⁻ + HF ⇌ [SnF₂(OH)₄]²⁻ + H₂O.", "ωB97M-V": 6.8, "PBE0-D3(BJ)": 5.4, "r²SCAN-D4": 5.0, "CCSD(T)": 6.4}], "agreement": {"margin": 0.5, "all methods": {"on_each_member's_sign": {"agree": 2, "disagree": 0}, "on_each_pair's_order": {"agree": 0, "disagree": 0, "too_close_to_tell": 1}}, "PBE0-D3(BJ) against ωB97M-V": {"on_each_member's_sign": {"agree": 2, "disagree": 0}, "on_each_pair's_order": {"agree": 0, "disagree": 0, "too_close_to_tell": 1}, "mean_difference": -1.45, "mean_absolute_difference_as_percent_of_the_mean_size": 21.3, "mean_absolute_difference_in_changes_between_members_as_percent_of_their_mean_size": null}, "r²SCAN-D4 against ωB97M-V": {"on_each_member's_sign": {"agree": 2, "disagree": 0}, "on_each_pair's_order": {"agree": 0, "disagree": 0, "too_close_to_tell": 1}, "mean_difference": -1.85, "mean_absolute_difference_as_percent_of_the_mean_size": 27.2, "mean_absolute_difference_in_changes_between_members_as_percent_of_their_mean_size": null}, "CCSD(T) against ωB97M-V": {"on_each_member's_sign": {"agree": 2, "disagree": 0}, "on_each_pair's_order": {"agree": 0, "disagree": 0, "too_close_to_tell": 1}, "mean_difference": -0.35, "mean_absolute_difference_as_percent_of_the_mean_size": 5.1, "mean_absolute_difference_in_changes_between_members_as_percent_of_their_mean_size": null}}}, {"quantity": "log₁₀ K of exchange, with no outer waters", "methods_and_checks": ["Single points in def2-TZVPD and SMD water, with any CCSD(T) in a local approximation (DLPNO) and near its basis limit, on B3LYP-D4's structures and vibrations of the lowest forms that a learned potential proposed, at 25 °C. Each species' form was chosen by ωB97M-V, allowing for outer waters, and so needn't be its lowest without them, or in another method. We found too few measured constants of this sort to check it. As a rough guide, this is the check of our binding constants. Against 553 binding constants that were measured, or follow from measured constants, ωB97M-V's values with no outer waters were 9.3 powers of ten off on average (185% of their mean size), with a mean error of +9.3."], "members": [{"member": "q = 0", "note": "[SnF(OH)₃(H₂O)₂] + HF ⇌ [SnF₂(OH)₂(H₂O)₂] + H₂O.", "ωB97M-V": 6.8, "PBE0-D3(BJ)": 6.5, "r²SCAN-D4": 7.2, "LC-ωPBE-D3(BJ)": 7.1, "CCSD(T)": 6.5}, {"member": "q = −2", "note": "[SnF(OH)₅]²⁻ + HF ⇌ [SnF₂(OH)₄]²⁻ + H₂O.", "ωB97M-V": 10.6, "PBE0-D3(BJ)": 10.5, "r²SCAN-D4": 10.9, "LC-ωPBE-D3(BJ)": 11.0, "CCSD(T)": 10.2}], "agreement": {"margin": 0.5, "all methods": {"on_each_member's_sign": {"agree": 2, "disagree": 0}, "on_each_pair's_order": {"agree": 1, "disagree": 0}}, "PBE0-D3(BJ) against ωB97M-V": {"on_each_member's_sign": {"agree": 2, "disagree": 0}, "on_each_pair's_order": {"agree": 1, "disagree": 0}, "mean_difference": -0.2, "mean_absolute_difference_as_percent_of_the_mean_size": 2.3, "mean_absolute_difference_in_changes_between_members_as_percent_of_their_mean_size": 5.3}, "r²SCAN-D4 against ωB97M-V": {"on_each_member's_sign": {"agree": 2, "disagree": 0}, "on_each_pair's_order": {"agree": 1, "disagree": 0}, "mean_difference": 0.35, "mean_absolute_difference_as_percent_of_the_mean_size": 4.0, "mean_absolute_difference_in_changes_between_members_as_percent_of_their_mean_size": 2.6}, "LC-ωPBE-D3(BJ) against ωB97M-V": {"on_each_member's_sign": {"agree": 2, "disagree": 0}, "on_each_pair's_order": {"agree": 1, "disagree": 0}, "mean_difference": 0.35, "mean_absolute_difference_as_percent_of_the_mean_size": 4.0, "mean_absolute_difference_in_changes_between_members_as_percent_of_their_mean_size": 2.6}, "CCSD(T) against ωB97M-V": {"on_each_member's_sign": {"agree": 2, "disagree": 0}, "on_each_pair's_order": {"agree": 1, "disagree": 0}, "mean_difference": -0.35, "mean_absolute_difference_as_percent_of_the_mean_size": 4.0, "mean_absolute_difference_in_changes_between_members_as_percent_of_their_mean_size": 2.6}}}, {"quantity": "the product's shortest bond from the centre to that ligand, in Å", "methods_and_checks": ["B3LYP-D4 in C-PCM water, with no outer waters. Each species' form was chosen by ωB97M-V, allowing for outer waters, and so needn't be its lowest without them, or in another method."], "members": [{"member": "q = 0", "note": "In [SnF₂(OH)₂(H₂O)₂].", "B3LYP-D4": 1.992}, {"member": "q = −2", "note": "In [SnF₂(OH)₄]²⁻.", "B3LYP-D4": 2.06}]}]}